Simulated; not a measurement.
{"series": "Fluorite oxides with 4 La on cation sites and 2 anion vacancies, in a cell of 32 formula units, stress-free", "what_changes": "the host", "about": "These values are gathered from the members' own records, and the series may have further members that aren't given here. A pair of members is compared in the methods that have both. The methods disagree on it if two put it in opposite orders, each by more than any stated margin, and it's otherwise too close to tell if one is within that margin. Signs are counted likewise. A percentage is null where the mean size is within the margin. Agreement between methods doesn't show that they're right.", "quantities": [{"quantity": "the monoclinic (P2₁/c) phase's energy over the polar phase's, in meV per formula unit", "methods_and_checks": ["DFT, from structures that the learned potential PET-MAD proposed. Each semilocal functional has its own relaxations, and any other method is a single point on those of r²SCAN+rVV10. The nearest checks against measurements follow, for r²SCAN+rVV10. The tetragonal phase's energy over the monoclinic's at 0 K, against the heats of that change in hot HfO2 and ZrO2: 28% too high on 2 values (mark 30%); the change is 98% off. This missed our marks. Whether the dopants with which one lab found a high remanent polarisation (Y, La, Sr, Ba, Nd, Sm and Er) favour polar over monoclinic HfO2, at 6.25%, more than those with a low one (Al, Ga, In, Mg, Co and Ni): 42 of 42 pairs go the right way. This met our marks. The order within either group wasn't tested. Which way HfO2's phases move with more Y, Sr, Ba, Mg or Ce, against experiment: 5 of 6 go the right way. This met our marks. The wrong one is Mg's."], "members": [{"member": "Hf0.5Zr0.5O2", "r²SCAN": -15.9, "PBEsol": -15.6, "LDA": -1.3, "HSE06": -27.5}, {"member": "HfO2", "r²SCAN": -18.7, "PBEsol": -17.4, "LDA": -2.9, "HSE06": -29.4}, {"member": "ZrO2", "note": "Its own record lists a doubt. The cell that is listed as the polar phase is strongly distorted, and lies 39% of the way to the tetragonal phase.", "r²SCAN": -8.5, "PBEsol": -6.7, "LDA": 13.1, "HSE06": -20.0}, {"member": "Hf0.75Zr0.25O2", "r²SCAN": -18.4, "PBEsol": -17.7, "LDA": -3.6, "HSE06": -29.8}, {"member": "Hf0.25Zr0.75O2", "note": "Its own record lists a doubt. The cell that is listed as the polar phase is strongly distorted, and lies 38% of the way to the tetragonal phase.", "r²SCAN": -10.6, "PBEsol": -9.0, "LDA": 10.4, "HSE06": -22.0}]}, {"quantity": "the tetragonal (P4₂/nmc) phase's energy over the polar phase's, in meV per formula unit", "methods_and_checks": ["DFT, from structures that the learned potential PET-MAD proposed. Each semilocal functional has its own relaxations, and any other method is a single point on those of r²SCAN+rVV10. The nearest checks against measurements follow, for r²SCAN+rVV10. The tetragonal phase's energy over the monoclinic's at 0 K, against the heats of that change in hot HfO2 and ZrO2: 28% too high on 2 values (mark 30%); the change is 98% off. This missed our marks. Whether the dopants with which one lab found a high remanent polarisation (Y, La, Sr, Ba, Nd, Sm and Er) favour polar over monoclinic HfO2, at 6.25%, more than those with a low one (Al, Ga, In, Mg, Co and Ni): 42 of 42 pairs go the right way. This met our marks. The order within either group wasn't tested. Which way HfO2's phases move with more Y, Sr, Ba, Mg or Ce, against experiment: 5 of 6 go the right way. This met our marks. The wrong one is Mg's."], "members": [{"member": "Hf0.5Zr0.5O2", "note": "Its own record lists a doubt. The cell that is listed as tetragonal is so only on average. It has distorted with the cell's own period, and only 43% of the Hf and Zr that could have eight bonds keep them. An undistorted tetragonal phase would lie higher.", "r²SCAN": -25.2, "PBEsol": -30.2, "LDA": -42.0, "HSE06": -27.5}, {"member": "HfO2", "note": "In r²SCAN+rVV10 the tetragonal cell is nearer to the cubic phase than to the tetragonal one. Its own record lists a doubt. The cell that is listed as tetragonal is so only on average. It has distorted with the cell's own period, and only 48% of the Hf and Zr that could have eight bonds keep them. An undistorted tetragonal phase would lie higher.", "r²SCAN": -9.6, "PBEsol": -16.0, "LDA": -25.6, "HSE06": -15.1}, {"member": "ZrO2", "note": "Its own record lists a doubt. The cell that is listed as the polar phase is strongly distorted, and lies 39% of the way to the tetragonal phase.", "r²SCAN": -25.3, "PBEsol": -30.8, "LDA": -44.8, "HSE06": -24.3}, {"member": "Hf0.75Zr0.25O2", "note": "In r²SCAN+rVV10 the tetragonal cell is nearer to the cubic phase than to the tetragonal one. Its own record lists a doubt. The cell that is listed as tetragonal is so only on average. It has distorted with the cell's own period, and only 48% of the Hf and Zr that could have eight bonds keep them. An undistorted tetragonal phase would lie higher.", "r²SCAN": -16.8, "PBEsol": -22.4, "LDA": -34.0, "HSE06": -20.6}, {"member": "Hf0.25Zr0.75O2", "note": "Its own record lists a doubt. The cell that is listed as the polar phase is strongly distorted, and lies 38% of the way to the tetragonal phase. The cell that is listed as tetragonal is so only on average. It has distorted with the cell's own period, and only 43% of the Hf and Zr that could have eight bonds keep them. An undistorted tetragonal phase would lie higher.", "r²SCAN": -28.0, "PBEsol": -30.8, "LDA": -39.8, "HSE06": -27.9}]}, {"quantity": "the polar phase's gap, in eV", "methods_and_checks": ["DFT, from structures that the learned potential PET-MAD proposed. Each semilocal functional has its own relaxations, and any other method is a single point on those of r²SCAN+rVV10. The gap counts a defect's level. The nearest checks against measurements follow. The HSE06 gap, against a film of Hf0.5Zr0.5O2: 6% too high on 1 value (mark 10%). This met our marks."], "members": [{"member": "Hf0.5Zr0.5O2", "r²SCAN+rVV10": 4.25, "r²SCAN": 4.24, "PBEsol": 3.71, "LDA": 3.66, "HSE06": 5.36}, {"member": "HfO2", "r²SCAN+rVV10": 4.49, "r²SCAN": 4.52, "PBEsol": 3.98, "LDA": 3.92, "HSE06": 5.64}, {"member": "ZrO2", "note": "Its own record lists a doubt. The cell that is listed as the polar phase is strongly distorted, and lies 39% of the way to the tetragonal phase.", "r²SCAN+rVV10": 4.05, "r²SCAN": 4.09, "PBEsol": 3.57, "LDA": 3.54, "HSE06": 5.16}, {"member": "Hf0.75Zr0.25O2", "r²SCAN+rVV10": 4.41, "r²SCAN": 4.44, "PBEsol": 3.82, "LDA": 3.77, "HSE06": 5.54}, {"member": "Hf0.25Zr0.75O2", "note": "Its own record lists a doubt. The cell that is listed as the polar phase is strongly distorted, and lies 38% of the way to the tetragonal phase.", "r²SCAN+rVV10": 4.04, "r²SCAN": 4.09, "PBEsol": 3.57, "LDA": 3.54, "HSE06": 5.16}], "agreement": {"margin": 0.03, "all methods": {"on_each_member's_sign": {"disagree": 0}, "on_each_pair's_order": {"agree": 9, "disagree": 0, "too_close_to_tell": 1}}, "r²SCAN against r²SCAN+rVV10": {"on_each_member's_sign": {"disagree": 0}, "on_each_pair's_order": {"agree": 9, "disagree": 0, "too_close_to_tell": 1}, "mean_difference": 0.028, "mean_absolute_difference_as_percent_of_the_mean_size": 0.8, "mean_absolute_difference_in_changes_between_members_as_percent_of_their_mean_size": 10.3}, "PBEsol against r²SCAN+rVV10": {"on_each_member's_sign": {"disagree": 0}, "on_each_pair's_order": {"agree": 9, "disagree": 0, "too_close_to_tell": 1}, "mean_difference": -0.518, "mean_absolute_difference_as_percent_of_the_mean_size": 12.2, "mean_absolute_difference_in_changes_between_members_as_percent_of_their_mean_size": 23.8}, "LDA against r²SCAN+rVV10": {"on_each_member's_sign": {"disagree": 0}, "on_each_pair's_order": {"agree": 9, "disagree": 0, "too_close_to_tell": 1}, "mean_difference": -0.562, "mean_absolute_difference_as_percent_of_the_mean_size": 13.2, "mean_absolute_difference_in_changes_between_members_as_percent_of_their_mean_size": 28.6}, "HSE06 against r²SCAN+rVV10": {"on_each_member's_sign": {"disagree": 0}, "on_each_pair's_order": {"agree": 9, "disagree": 0, "too_close_to_tell": 1}, "mean_difference": 1.12, "mean_absolute_difference_as_percent_of_the_mean_size": 26.5, "mean_absolute_difference_in_changes_between_members_as_percent_of_their_mean_size": 7.9}}}, {"quantity": "the barrier to uniform reversal across the cation planes, in meV per formula unit", "methods_and_checks": ["DFT, from structures that the learned potential PET-MAD proposed. Each semilocal functional has its own relaxations, and any other method is a single point on those of r²SCAN+rVV10. A barrier is its top over the starting state, so it leaves out the larger climb from any lower structure on the way. Barriers have no measured values. The nearest checks against measurements follow, for r²SCAN+rVV10. The steepest slope of a uniform reversal's energy against its polarisation, on the route where it's least, against the coercive fields along c of (111) HfO2 films with Ce, Y or Zr: 7.7 times as large on 5 values (mark 50%). This missed our marks. Films switch by nuclei and moving walls."], "members": [{"member": "Hf0.5Zr0.5O2", "note": "Its own record lists a doubt. On the route across the cation planes, in r²SCAN+rVV10, r²SCAN, PBEsol and LDA, an atom ends on another site than its own, as when it fills a vacancy. That hop is part of the route's energies and of the charge that it moves.", "r²SCAN+rVV10": 173.0, "r²SCAN": 178.1, "PBEsol": 168.8, "LDA": 172.9, "HSE06": 193.7}, {"member": "HfO2", "note": "Its own record lists a doubt. On the route across the cation planes, in r²SCAN+rVV10, r²SCAN, PBEsol and LDA, an atom ends on another site than its own, as when it fills a vacancy. That hop is part of the route's energies and of the charge that it moves.", "r²SCAN+rVV10": 184.9, "r²SCAN": 188.6, "PBEsol": 178.2, "LDA": 185.1, "HSE06": 200.4}, {"member": "ZrO2", "note": "No value, as the reversed state relaxed to a structure nearer to the tetragonal phase."}, {"member": "Hf0.75Zr0.25O2", "note": "Its own record lists a doubt. On the route across the cation planes, in r²SCAN+rVV10, r²SCAN, PBEsol and LDA, an atom ends on another site than its own, as when it fills a vacancy. That hop is part of the route's energies and of the charge that it moves.", "r²SCAN+rVV10": 162.7, "r²SCAN": 167.0, "PBEsol": 159.8, "LDA": 164.9, "HSE06": 180.6}, {"member": "Hf0.25Zr0.75O2", "note": "Its own record lists a doubt. The cell that is listed as the polar phase is strongly distorted, and lies 38% of the way to the tetragonal phase. In PBEsol, the reversed state of the route across the cation planes relaxed to a structure nearer to the tetragonal phase. In LDA, the reversed state of the route across the cation planes relaxed to a structure nearer to the tetragonal phase. On the route across the cation planes, in r²SCAN+rVV10 and r²SCAN, an atom ends on another site than its own, as when it fills a vacancy. That hop is part of the route's energies and of the charge that it moves.", "r²SCAN": 180.3, "HSE06": 197.8}]}, {"quantity": "the barrier on the lowest free path found, in meV per formula unit", "methods_and_checks": ["DFT, from structures that the learned potential PET-MAD proposed. Each semilocal functional has its own relaxations, and any other method is a single point on those of r²SCAN+rVV10. A barrier is its top over the starting state, so it leaves out the larger climb from any lower structure on the way. On a free path the rows of atoms needn't reverse in step, so its barrier depends on the cell's size. The main method is r²SCAN+rVV10. The other methods have only the saddle that is highest in the main one. Barriers have no measured values. The nearest checks against measurements follow, for r²SCAN+rVV10. The steepest slope of a uniform reversal's energy against its polarisation, on the route where it's least, against the coercive fields along c of (111) HfO2 films with Ce, Y or Zr: 7.7 times as large on 5 values (mark 50%). This missed our marks. Films switch by nuclei and moving walls."], "members": [{"member": "Hf0.5Zr0.5O2", "note": "Not every route had a reversed state to search towards. The free path began as the route across the cation planes. Its own record lists a doubt. In LDA no saddle was found near the free path's top, so it has no value there. On the route across the cation planes, in r²SCAN+rVV10, r²SCAN, PBEsol and LDA, an atom ends on another site than its own, as when it fills a vacancy. That hop is part of the route's energies and of the charge that it moves.", "r²SCAN+rVV10": 79.4, "r²SCAN": 75.6, "PBEsol": 70.5, "HSE06": 72.7}, {"member": "HfO2", "note": "Not every route had a reversed state to search towards. The free path began as the route across the cation planes. Its own record lists a doubt. On the route across the cation planes, in r²SCAN+rVV10, r²SCAN, PBEsol and LDA, an atom ends on another site than its own, as when it fills a vacancy. That hop is part of the route's energies and of the charge that it moves.", "r²SCAN+rVV10": 88.8, "r²SCAN": 86.8, "PBEsol": 84.5, "LDA": 92.1, "HSE06": 88.0}, {"member": "ZrO2", "note": "No value, for a reason that its own record gives."}, {"member": "Hf0.75Zr0.25O2", "note": "Not every route had a reversed state to search towards. The free path began as the route across the cation planes. Its own record lists a doubt. In r²SCAN no saddle was found near the free path's top, so it has no value there. On the route across the cation planes, in r²SCAN+rVV10, r²SCAN, PBEsol and LDA, an atom ends on another site than its own, as when it fills a vacancy. That hop is part of the route's energies and of the charge that it moves.", "r²SCAN+rVV10": 79.9, "PBEsol": 77.8, "LDA": 81.0, "HSE06": 88.1}, {"member": "Hf0.25Zr0.75O2", "note": "Not every route had a reversed state to search towards. The free path began as the route across the cation planes. Its own record lists a doubt. The cell that is listed as the polar phase is strongly distorted, and lies 38% of the way to the tetragonal phase. On the route across the cation planes, in r²SCAN+rVV10 and r²SCAN, an atom ends on another site than its own, as when it fills a vacancy. That hop is part of the route's energies and of the charge that it moves.", "r²SCAN": 58.9, "PBEsol": 60.5, "LDA": 66.0, "HSE06": 64.1}]}, {"quantity": "the polarisation that reverses across the cation planes, in μC/cm²", "methods_and_checks": ["DFT, from structures that the learned potential PET-MAD proposed. Each semilocal functional has its own relaxations, and any other method is a single point on those of r²SCAN+rVV10. The nearest checks against measurements follow, for r²SCAN+rVV10. The polarisation by the tetragonal route, against spontaneous ones inferred from Y-doped HfO2 films: 12% off on 3 values (mark 20%). This met our marks. That polarisation, against √3 times the remanent one of (111) HfO2 films with Ce, Y or Zr: 2.1 times as large on 5 values (mark 20%); the changes are 46% off; 2 of 2 go the right way. This missed our marks. A remanent value counts only the part of a film that is polar and switches."], "members": [{"member": "Hf0.5Zr0.5O2", "note": "Its own record lists a doubt. On the route across the cation planes, in r²SCAN+rVV10, r²SCAN, PBEsol and LDA, an atom ends on another site than its own, as when it fills a vacancy. That hop is part of the route's energies and of the charge that it moves.", "r²SCAN+rVV10": 72.8, "r²SCAN": 73.8, "PBEsol": 73.7, "LDA": 74.8}, {"member": "HfO2", "note": "Its own record lists a doubt. On the route across the cation planes, in r²SCAN+rVV10, r²SCAN, PBEsol and LDA, an atom ends on another site than its own, as when it fills a vacancy. That hop is part of the route's energies and of the charge that it moves.", "r²SCAN+rVV10": 74.2, "PBEsol": 74.5, "LDA": 75.0}, {"member": "ZrO2", "note": "No value, as the reversed state relaxed to a structure nearer to the tetragonal phase."}, {"member": "Hf0.75Zr0.25O2", "note": "Its own record lists a doubt. On the route across the cation planes, in r²SCAN+rVV10, r²SCAN, PBEsol and LDA, an atom ends on another site than its own, as when it fills a vacancy. That hop is part of the route's energies and of the charge that it moves.", "r²SCAN+rVV10": 68.3, "r²SCAN": 69.2, "PBEsol": 69.6, "LDA": 70.1}, {"member": "Hf0.25Zr0.75O2", "note": "Its own record lists a doubt. The cell that is listed as the polar phase is strongly distorted, and lies 38% of the way to the tetragonal phase. In PBEsol, the reversed state of the route across the cation planes relaxed to a structure nearer to the tetragonal phase. In LDA, the reversed state of the route across the cation planes relaxed to a structure nearer to the tetragonal phase. On the route across the cation planes, in r²SCAN+rVV10 and r²SCAN, an atom ends on another site than its own, as when it fills a vacancy. That hop is part of the route's energies and of the charge that it moves.", "r²SCAN": 75.4}]}]}